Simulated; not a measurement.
{"formula": "ScRuPdGa", "space_group": "F-43m", "property": "surface energy and work function", "of": {"face": "(1 0 0)", "terminations": ["RuPd, with ScGa at 1.56 Å beneath it as cut", "ScGa, with RuPd at 1.56 Å beneath it as cut"]}, "method": {"name": "r²SCAN on a slab", "program": "dft", "known_error": "In our r²SCAN tests, work functions were 0.2 eV too low on average and up to 0.7 (37 faces of 16 crystals), and five elements' mean surface energies within 21% of measurement; compounds' are untested."}, "notes": ["The surface stress is rough: in our test on one face of a metal, it went from 0.8 to 1.9 N/m with the mesh and the thickness.", "The cut breaks 10.3 Pd–Ga (2.70 Å), 10.3 Ru–Ga (2.70 Å), 10.3 Ru–Pd (3.12 Å), 10.3 Sc–Ga (3.12 Å), 10.3 Sc–Pd (2.70 Å) and 10.3 Sc–Ru (2.70 Å) bonds per nm², for the two new faces together.", "The slab's two sides differ, so its energy and stress are their means, and any pair of numbers is in the order of the terminations.", "The slab is bare and stoichiometric. A learned potential (PET-OMat) chose its cut and starting positions, from which r²SCAN relaxed it, with its middle held. A reconstruction may have been missed, and no other thickness was tried."], "structure": {"cell": {"a": 6.231}, "sites": [["Sc", "4a", 0, 0, 0], ["Ru", "4c", 0.25, 0.25, 0.25], ["Pd", "4d", 0.75, 0.75, 0.75], ["Ga", "4b", 0.5, 0.5, 0.5]], "relaxed_in": "r²SCAN", "starting_structure": "a calculated one from the Open Quantum Materials Database", "slab": {"atoms": 20, "thickness_A": 15.6, "surface_cell": {"a": 4.41, "b": 4.41, "gamma": 90.0}}}, "values": {"mean_surface_energy_J_per_m2": 2.1, "work_function_eV": [4.11, 3.29], "mean_tensile_surface_stress_averaged_over_directions_N_per_m": 2.5, "outer_atoms_move_out_from_slab_middle_A": [{"Ru": -0.22, "Pd": -0.13}, {"Sc": 0.1, "Ga": -0.07}]}, "ground_state": {"method": "r²SCAN", "program": "dft", "energy_above_hull_meV_per_atom": 0, "magnetic_order": "none"}, "notes_on_the_results": {"notes": ["Another cut of this face gives 1.96 J/m²."]}, "run_times": {"this_property": ["The learned potential PET-OMat, first guess at the structure, which DFT may not use (4 atoms): 9 s on 4 vCPUs (AMD EPYC).", "The learned potential PET-OMat, screening and relaxations of candidate slabs, 3 runs (at most 112 atoms): from 25 s (1 face) to 72 s (8 faces) on 16 vCPUs (AMD EPYC), summing to 2.0 min.", "r²SCAN relaxation in a fixed cell, 5 runs (cell with vacuum): from 13 s (16 atoms, 81 k-points, 4 steps) to 56 s (40 atoms, 36 k-points, 5 steps) on 16 vCPUs (AMD EPYC), summing to 3.2 min.", "r²SCAN single point, 6 runs: from 15 s (16 atoms, 169 k-points, cell with vacuum) to 69 s (32 atoms, 104 k-points, cell with vacuum) on 16 vCPUs (AMD EPYC), summing to 4.8 min.", "r²SCAN single point, 4 runs: from 45 s (4 atoms, 3,211 k-points) to 98 s (4 atoms, 3,510 k-points) on 4 vCPUs (AMD EPYC), summing to 4.3 min.", "Together these used 3.0 vCPU-hours.", "These runs were for 5 cuts of its faces together."]}}